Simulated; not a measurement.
{"material": "amorphous SiO₂/largely crystalline HfO₂ with an oxide layer of 75% Ta and 25% Lu", "family": "dipole layers between amorphous silica and largely crystalline hafnia", "design": {"dopant": "Lu", "codopant": "Ta", "share": 75}, "added_cations_1e14_per_cm2": {"Lu": 1.81, "Ta": 5.44}, "method": "Learned potentials made this structure. NEP89 quenched the two films, and PET-MAD relaxed them, and then, with every mass set to 25 u, melted the middle of the stack at 5000 K, held it at 3200 K for 4.5 ps, cooled it to 1400 K in 9 ps and then to 100 K, and relaxed it. r²SCAN at 500 eV (PAW, Γ point, dipole correction) then relaxed it for up to 12 steps, towards 0.12 eV/Å. Atoms tagged 0 stayed where the potentials put them, and those tagged 2 moved as one body. The undoped stacks' and crystalline oxides' values were calculated beforehand in the DFT code, with the same PAW files. A threshold shift is the vacuum step of a blank, which is the same stack with a layer of HfO₂, less this stack's.", "check_against_measurements": "This method missed its check: for six elements, differences between mean shifts were 0.32 V off, where 0.25 was allowed and predicting no change gives 0.44. That supports a large change's direction, and not its size. The other quantities are unchecked. No measured shift was compared for Lu.", "limits": "There is no silicon channel, gate metal or fixed charge, and the layer was put at the interface by hand. The potentials have no explicit long-range electrostatics. PET-MAD's energies favour large dipoles more than r²SCAN's do, so it probably exaggerates differences between layers. The slab's free faces can set its gap. The melt's height is fixed by an assumed volume for each oxide, which the added thickness mostly repeats.", "note": "This is one small glass. Its step scatters from glass to glass by 0.6 to 1.2 V, depending on the layer, so only the mean of many is a prediction. A state's shares are as the DFT code divides it among the atoms, and another division would give other shares.", "zero_of_the_shifts": "The blank only adds HfO₂ to HfO₂, which should shift nothing, yet its vacuum step lies 0.26 ± 0.05 V from that of the stack with no layer, for an unknown cause. So the zero of these shifts is unsure by about that much, and those from the blank were mostly more negative than the measured ones.", "threshold_shift_of_all_cells_V": {"mean": 0.035, "standard_error": 0.078, "cells": 127, "mean_from_the_stack_with_no_layer": 0.296}, "r2SCAN": {"vacuum_step_hafnia_less_silica_eV": -0.966, "slab_gap_eV": 3.954, "highest_filled_state_shares": {"Si": 0.0, "O": 0.94, "Hf": 0.05, "Ta": 0.01, "Lu": 0.0}, "lowest_empty_state_shares": {"Si": 0.01, "O": 0.36, "Hf": 0.05, "Ta": 0.58, "Lu": 0.01}, "threshold_shift_V": -0.427, "largest_force_left_eV_per_angstrom": 0.088, "dopants": {"Lu": {"effective_coordination_number": 5.12, "oxygen_bond_angstrom": 2.216, "share_of_its_oxygens_on_Si": 0.0, "share_of_its_oxygens_on_Hf": 0.64}, "Ta": {"effective_coordination_number": 4.72, "oxygen_bond_angstrom": 1.929, "share_of_its_oxygens_on_Si": 0.08, "share_of_its_oxygens_on_Hf": 0.62}}, "Si_O_Si_bridges": 47, "oxygens_on_one_Si": 2, "O_O_bonds": 0}, "structure_from_the_learned_potentials": {"cell_angstrom": [10.5, 10.5, 30.0], "elements": "Si O O O O O O O O O Si Si O Si O O O O O Si O O Si Si Si O O Si O O O O O Si Si Si Si O O O Si O Si O O Si O Si O O O O O O O Si Si O O Si O Si Si O O Si O O O O O Si Hf Hf O Hf Hf O O O Hf O Hf O O O O O O O O O O O Hf Hf O O O O O O O O O O O Hf O O O Hf O Hf Hf O Hf O O Hf O Hf Hf O O Hf O O Hf O O Hf Hf O Hf O O O Hf O Hf O O Hf O Ta O O Lu Ta O O O O O O O O Ta Ta O O O Ta O O O Ta O Lu", "tags": "01001000000011111010000110011010001111010101011010101011001001100001111011121212221222222221112211222112122112121211121212221112211121211112122111111111111111111111111111", "positions_angstrom": [[1.001, 0.464, 6.48], [0.72, 9.294, 10.399], [0.733, 9.462, 5.853], [10.414, 1.648, 6.138], [2.522, 3.434, 14.993], [9.079, 9.995, 8.817], [3.467, 5.588, 7.692], [7.79, 6.24, 5.492], [2.524, 7.428, 5.866], [0.857, 7.606, 7.804], [3.625, 1.691, 6.943], [9.263, 5.832, 6.074], [9.383, 2.228, 12.45], [4.134, 9.528, 11.876], [6.673, 1.543, 12.619], [7.399, 4.014, 12.369], [7.15, 6.596, 11.889], [1.061, 4.887, 8.041], [10.422, 1.127, 10.327], [0.24, 6.236, 8.434], [2.949, 3.075, 7.43], [9.174, 3.035, 8.171], [0.988, 7.881, 6.202], [7.994, 5.273, 11.528], [1.732, 3.927, 11.086], [4.939, 6.402, 5.543], [7.831, 2.153, 6.113], [0.103, 2.269, 11.388], [0.194, 6.458, 10.014], [4.55, 7.909, 7.624], [4.967, 1.787, 10.515], [6.599, 3.22, 8.171], [0.977, 0.293, 8.085], [2.572, 4.368, 8.304], [7.848, 2.501, 11.999], [0.074, 10.367, 9.365], [0.33, 6.225, 11.608], [7.376, 8.988, 10.671], [10.41, 6.859, 5.482], [4.366, 9.814, 10.291], [3.802, 6.824, 6.658], [7.832, 2.32, 10.38], [9.294, 2.764, 6.548], [7.952, 4.83, 9.946], [5.089, 1.95, 6.276], [6.361, 7.812, 11.204], [2.802, 4.06, 9.883], [7.906, 3.385, 9.148], [0.274, 10.086, 13.039], [3.947, 0.714, 8.177], [4.429, 3.13, 12.747], [9.305, 6.053, 7.698], [0.194, 3.674, 10.523], [6.349, 5.993, 7.653], [1.65, 5.301, 11.937], [5.072, 1.781, 12.141], [7.565, 9.588, 9.147], [6.233, 4.165, 5.717], [0.518, 7.606, 12.374], [6.339, 5.727, 6.047], [6.504, 0.295, 8.922], [4.962, 0.555, 9.426], [1.016, 9.096, 12.004], [2.498, 0.951, 6.032], [7.126, 8.416, 8.128], [6.422, 2.822, 6.584], [9.533, 4.225, 5.822], [9.47, 5.537, 12.117], [5.605, 7.173, 9.924], [1.656, 2.511, 11.953], [2.638, 9.083, 12.194], [5.906, 7.376, 8.359], [1.842, 2.76, 20.367], [7.033, 0.289, 19.106], [7.068, 4.19, 20.781], [8.819, 6.999, 24.09], [5.437, 8.144, 20.335], [1.816, 8.253, 22.505], [3.611, 8.836, 20.864], [1.819, 0.279, 22.7], [3.568, 9.665, 22.989], [5.318, 8.253, 22.507], [3.534, 0.296, 18.551], [0.071, 5.849, 24.513], [3.568, 3.042, 24.46], [8.818, 5.527, 22.704], [0.068, 8.289, 24.462], [5.317, 3.003, 22.504], [7.064, 3.041, 24.459], [7.068, 8.292, 24.465], [3.57, 0.602, 24.514], [9.895, 0.325, 16.817], [9.093, 4.574, 18.966], [1.297, 0.877, 15.148], [3.568, 4.414, 22.989], [0.068, 9.664, 22.992], [4.934, 6.481, 19.354], [0.197, 4.188, 20.855], [0.069, 3.041, 24.458], [7.067, 0.602, 24.518], [1.819, 3.004, 22.504], [5.343, 9.548, 18.894], [1.87, 4.177, 18.782], [3.569, 5.852, 24.516], [0.593, 8.59, 15.512], [8.817, 8.254, 22.507], [5.32, 0.278, 22.7], [0.028, 0.209, 18.919], [5.273, 3.998, 18.751], [5.317, 5.528, 22.7], [3.471, 6.751, 16.785], [7.068, 9.664, 22.994], [2.211, 6.729, 19.165], [1.82, 6.999, 24.087], [5.254, 2.834, 20.444], [1.941, 10.27, 19.706], [5.539, 2.642, 17.1], [8.817, 0.277, 22.704], [8.792, 1.701, 18.647], [5.319, 1.749, 24.087], [7.046, 9.451, 20.885], [8.818, 1.75, 24.089], [5.318, 6.999, 24.09], [7.067, 5.852, 24.514], [0.525, 8.704, 18.494], [1.681, 8.38, 20.337], [10.466, 3.003, 16.463], [0.069, 0.602, 24.514], [1.819, 1.751, 24.087], [10.375, 6.878, 20.293], [10.464, 9.474, 20.918], [1.616, 7.888, 17.09], [7.067, 4.415, 22.989], [8.669, 9.607, 18.932], [0.069, 4.415, 22.988], [3.579, 4.166, 20.831], [7.33, 7.048, 19.973], [7.436, 3.458, 17.025], [8.824, 8.259, 20.403], [1.821, 5.529, 22.697], [8.844, 2.954, 20.368], [3.564, 8.292, 24.459], [8.817, 3.003, 22.505], [3.637, 5.348, 18.44], [1.5, 1.583, 18.178], [8.783, 2.106, 16.644], [4.458, 0.388, 12.739], [5.535, 8.694, 15.288], [6.742, 0.078, 14.898], [5.121, 6.98, 15.787], [5.369, 1.527, 18.785], [8.553, 1.456, 14.917], [0.377, 6.147, 17.399], [4.394, 4.321, 16.536], [8.443, 9.387, 14.673], [6.909, 0.834, 16.903], [6.424, 6.424, 16.899], [5.48, 2.482, 15.032], [1.734, 2.173, 16.294], [10.137, 10.064, 14.94], [7.128, 1.68, 20.571], [2.916, 9.357, 17.356], [3.521, 1.653, 20.346], [0.325, 5.445, 19.094], [0.057, 1.7, 20.44], [4.874, 5.709, 14.332], [3.613, 1.665, 16.916], [4.298, 3.875, 14.579], [5.271, 8.418, 12.248], [7.012, 5.363, 18.769]]}, "structure_after_r2SCAN": {"cell_angstrom": [10.5, 10.5, 30.0], "elements": "Si O O O O O O O O O Si Si O Si O O O O O Si O O Si Si Si O O Si O O O O O Si Si Si Si O O O Si O Si O O Si O Si O O O O O O O Si Si O O Si O Si Si O O Si O O O O O Si Hf Hf O Hf Hf O O O Hf O Hf O O O O O O O O O O O Hf Hf O O O O O O O O O O O Hf O O O Hf O Hf Hf O Hf O O Hf O Hf Hf O O Hf O O Hf O O Hf Hf O Hf O O O Hf O Hf O O Hf O Ta O O Lu Ta O O O O O O O O Ta Ta O O O Ta O O O Ta O Lu", "tags": "01001000000011111010000110011010001111010101011010101011001001100001111011121212221222222221112211222112122112121211121212221112211121211112122111111111111111111111111111", "positions_angstrom": [[1.001, 0.464, 6.48], [0.768, 9.272, 10.34], [0.733, 9.462, 5.853], [10.414, 1.648, 6.138], [2.646, 3.483, 14.859], [9.079, 9.995, 8.817], [3.467, 5.588, 7.692], [7.79, 6.24, 5.492], [2.524, 7.428, 5.866], [0.857, 7.606, 7.804], [3.625, 1.691, 6.943], [9.263, 5.832, 6.074], [9.412, 2.243, 12.408], [4.153, 9.516, 11.854], [6.706, 1.503, 12.558], [7.414, 3.995, 12.367], [7.184, 6.596, 11.884], [1.061, 4.887, 8.041], [10.434, 1.112, 10.315], [0.24, 6.236, 8.434], [2.949, 3.075, 7.43], [9.174, 3.035, 8.171], [0.988, 7.881, 6.202], [8.012, 5.261, 11.534], [1.754, 3.929, 11.074], [4.939, 6.402, 5.543], [7.831, 2.153, 6.113], [0.14, 2.261, 11.362], [0.185, 6.458, 10.01], [4.55, 7.909, 7.624], [4.974, 1.776, 10.473], [6.599, 3.22, 8.171], [0.977, 0.293, 8.085], [2.572, 4.368, 8.304], [7.876, 2.493, 11.972], [0.078, 10.355, 9.356], [0.339, 6.222, 11.604], [7.386, 8.986, 10.668], [10.41, 6.859, 5.482], [4.379, 9.787, 10.268], [3.802, 6.824, 6.658], [7.839, 2.309, 10.359], [9.294, 2.764, 6.548], [7.961, 4.824, 9.95], [5.089, 1.95, 6.276], [6.381, 7.8, 11.199], [2.829, 4.07, 9.877], [7.906, 3.385, 9.148], [0.328, 10.152, 12.902], [3.947, 0.714, 8.177], [4.473, 3.146, 12.629], [9.305, 6.053, 7.698], [0.227, 3.663, 10.492], [6.349, 5.993, 7.653], [1.665, 5.306, 11.917], [5.097, 1.769, 12.092], [7.565, 9.588, 9.147], [6.233, 4.165, 5.717], [0.517, 7.617, 12.349], [6.339, 5.727, 6.047], [6.504, 0.295, 8.922], [4.964, 0.536, 9.413], [1.053, 9.085, 11.943], [2.498, 0.951, 6.032], [7.126, 8.416, 8.128], [6.422, 2.822, 6.584], [9.533, 4.225, 5.822], [9.492, 5.514, 12.114], [5.621, 7.161, 9.923], [1.689, 2.506, 11.926], [2.667, 9.039, 12.164], [5.906, 7.376, 8.359], [2.01, 2.745, 20.152], [7.219, 0.28, 18.92], [7.26, 4.192, 20.574], [9.01, 6.982, 23.881], [5.63, 8.139, 20.132], [2.006, 8.237, 22.296], [3.802, 8.831, 20.644], [2.009, 0.262, 22.491], [3.758, 9.649, 22.78], [5.508, 8.237, 22.298], [3.722, 0.273, 18.362], [0.262, 5.833, 24.304], [3.758, 3.026, 24.251], [9.009, 5.51, 22.495], [0.259, 8.272, 24.253], [5.507, 2.986, 22.295], [7.254, 3.025, 24.251], [7.258, 8.275, 24.256], [3.76, 0.586, 24.305], [10.05, 0.322, 16.672], [9.28, 4.564, 18.756], [1.438, 0.904, 14.996], [3.759, 4.398, 22.78], [0.259, 9.647, 22.783], [5.12, 6.475, 19.175], [0.396, 4.187, 20.64], [0.259, 3.024, 24.249], [7.258, 0.585, 24.31], [2.009, 2.987, 22.295], [5.537, 9.534, 18.684], [2.04, 4.156, 18.55], [3.759, 5.835, 24.307], [0.766, 8.628, 15.327], [9.008, 8.237, 22.298], [5.51, 0.261, 22.491], [0.218, 0.195, 18.751], [5.469, 3.987, 18.563], [5.508, 5.512, 22.492], [3.632, 6.75, 16.633], [7.258, 9.648, 22.785], [2.379, 6.696, 19.003], [2.01, 6.982, 23.878], [5.438, 2.82, 20.244], [2.134, 10.262, 19.512], [5.694, 2.648, 16.923], [9.008, 0.261, 22.496], [8.965, 1.707, 18.467], [5.509, 1.733, 23.878], [7.234, 9.448, 20.679], [9.008, 1.733, 23.88], [5.508, 6.983, 23.881], [7.257, 5.836, 24.305], [0.726, 8.694, 18.298], [1.872, 8.366, 20.136], [10.615, 3.011, 16.32], [0.259, 0.585, 24.305], [2.01, 1.734, 23.878], [10.544, 6.87, 20.076], [10.652, 9.466, 20.707], [1.784, 7.889, 16.88], [7.257, 4.398, 22.78], [8.86, 9.614, 18.742], [0.26, 4.398, 22.779], [3.759, 4.179, 20.593], [7.52, 7.068, 19.723], [7.598, 3.458, 16.834], [9.01, 8.25, 20.202], [2.011, 5.512, 22.488], [9.024, 2.961, 20.171], [3.755, 8.276, 24.25], [9.008, 2.987, 22.296], [3.811, 5.325, 18.308], [1.672, 1.593, 18.02], [8.943, 2.116, 16.489], [4.46, 0.391, 12.69], [5.673, 8.704, 15.138], [6.888, 0.044, 14.75], [5.27, 6.988, 15.632], [5.55, 1.515, 18.602], [8.747, 1.402, 14.767], [0.554, 6.155, 17.188], [4.548, 4.348, 16.39], [8.575, 9.337, 14.562], [7.083, 0.842, 16.73], [6.592, 6.422, 16.712], [5.627, 2.532, 14.868], [1.892, 2.196, 16.136], [10.246, 10.086, 14.817], [7.311, 1.678, 20.38], [3.089, 9.357, 17.159], [3.7, 1.658, 20.152], [0.509, 5.443, 18.877], [0.231, 1.693, 20.262], [5.005, 5.741, 14.164], [3.778, 1.667, 16.747], [4.425, 3.922, 14.444], [5.294, 8.416, 12.237], [7.199, 5.356, 18.554]]}, "run_times": ["melt and quench of 2 cells with the learned potential PET-MAD, 64 runs (170 atoms): 3,289 to 6,056 s each on 4 vCPUs (AMD EPYC, Intel Xeon).", "r²SCAN relaxation, 127 runs (170 atoms): 133 to 1,243 s each on 16 vCPUs (AMD EPYC, Intel Xeon).", "HSE06 single point, 4 runs (170 atoms): 658 to 1,104 s each on 16 vCPUs (AMD EPYC, Intel Xeon)."]}